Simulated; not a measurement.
{"what": "Modifying a surface, as before an etch: added HBr, on bare Si(100), with buckled dimers (p(2×2))", "coverage": "6 HBr molecules in the cell, which is 5.1 per nm², or 3/4 for each (1×1) cell of the unreconstructed face", "series": "The coverage changes, through 1, 2, 4, 6 and 8 in the cell.", "method": "Plane-wave PAW DFT in our DFT code, with a smooth cutoff centred on 570 eV, a Γ-centred 3×3 mesh, a dipole correction, and Gaussian smearing of 0.02 eV, extrapolated to zero. Slabs and gases were relaxed in r²SCAN+rVV10. RPBE, rev-vdW-DF2 and HSE06 are single points on the r²SCAN+rVV10 structures and lattice, and of those only rev-vdW-DF2 has dispersion. The cell keeps the untreated lattice, so a modified layer can be strained. Energies have no zero-point, thermal or spin–orbit terms, and none is a barrier. Each slab's energy had a search for lower electronic states, spin-polarised ones included (a lighter one in HSE06). Each gas is the lowest of a few shapes, in each functional's own lowest spin, which needn't be the measured ground state.", "starting_surface": "H₁₆Si₅₆, over 118.2 Å². The slab was cut from the bulk crystal, with 7 atomic layers and an H-capped back. The lowest 2 layers and their H are held. The p(2×2) buckling stands in for the real face's closely related c(4×2).", "search": "Basin hopping with short anneals, on the learned potentials PET-MAD-XS and PET-MAD-S (1.6), which have no spin, tried 12,170 structures, with the added atoms on the surface, in its bonds and beneath it. From the lowest, 400 more were tried on another learned potential. The lowest structures on like materials, at a neighbouring coverage (after a further search) and with other added elements were also tried here, first on a learned potential. The structure shown was missed by this coverage's own search, and made from the lowest with another element in the added one's place. The surface's own atoms could move, but none was added or lost. A structure didn't count if a molecule had come off (but for a hydride that hydrogen bonds hold), if two like added atoms had bonded, if one lay among the held atoms, or if it stood over 6 Å above the starting top. DFT calculated 21 of them and relaxed 19, with PET-MAD-S choosing the optimiser's steps. The lowest in this cell needn't be the real surface's form, nor one that it can reach.", "known_errors": "This kind's check against measurements passed for structures, and missed for energies and levels. In r²SCAN+rVV10, 25 bond lengths of adatoms on metals, Si and Ge were off by a mean 1.3% (0.03 Å), and the commonest site was right in all 30 layers, though for I on Ni(100) the lowest structure was a rebuilt one, and not the measured overlayer. It overbound H, O, Cl and I on metals by a mean 12% of the bond to the free atom (0.41 eV in 14 cases, against a mark of 8%), and by 28% in the four with a halogen. On those 14, rev-vdW-DF2 erred by 12% and RPBE by 5%. They take the lowest calculated coverage, which can be below the measured one. In r²SCAN+rVV10, eight changes of a work function, ionisation energy or electron affinity were off by a mean 38% (0.51 eV, against a mark of 25%), and 11 of 12 measured signs were right. The largest error was 87% (2.6 eV), for O on diamond, where the search found a rebuilt layer that the real surface needn't have. No binding energy was checked on a semiconductor. Against nine measured enthalpies of reactions among main-group gases, the bare electronic energies were off by a mean 2% (0.16 eV) in r²SCAN+rVV10, 8% in RPBE, 5% in rev-vdW-DF2 and 2% in HSE06. Against four of tungsten's fluorides, which also lack spin–orbit coupling, r²SCAN+rVV10 overbound by a mean 7% (0.9 eV). Removal energies haven't been checked against measurements, and aren't etch rates. They can jump by several eV between coverages, with how well the hole heals. Of about 1,600 whose remaining atoms another calculation also reached, a fifth were over 10% lower with the rest in its lowest known form. RPBE's removal energies can be far below the others'. In one test each on Si, TiN and HfO₂, relaxing the slabs in RPBE at its own volume raised them by 1, 5 and 19% (up to 0.65 eV), which closed under a fifth of that difference. A second search, twice as hard and from another seed, ended over 0.05 eV a cell above or below the first in 3 of 78 plain overlayers, and in 33 of 76 rebuilt layers. Those 33 differed by a median 3% of the mean reaction energy (0.04 eV), and four by over 10%. On the same structures and one k-point, VASP differed from our DFT code by a mean 0.7% in both 173 reaction energies (0.01 eV) and 100 removal energies (0.03 eV). Lower structures can still have been missed. A rebuilt layer's shift of levels depends on the structure that its search ended in, which all the methods share. In 76 such layers a second search moved it by a mean 22% (0.24 eV) in r²SCAN+rVV10, and by up to 2 eV, with a change of sign. It moved 78 plain overlayers' shifts by a mean 4%, and seven of those by 0.05 to 0.5 eV.", "lowest_structure_in_r²SCAN+rVV10": "Back bonds broken in the cell: 3. Added atoms that lie beneath a neighbour: 0. Atoms other than H, N, O, S and halogens that lie over 1.2 Å from the starting places that they best match: 1 Si (up to 4.9 Å; 1 lifted by over 1.5 Å, and at most 2.7). Still whole: 0 of the 6 HBr. New bonds among the surface's own atoms: 1 Si–Si.", "reaction_energies_eV (negative is downhill)": [{"reaction": "HBr(g) → HBr(surface, split or whole)", "mean_from_the_starting_surface": {"r²SCAN+rVV10": -2.35, "RPBE": -1.75, "rev-vdW-DF2": -2.14, "HSE06": -2.13}, "methods_on_its_sign": "they agree", "mean_from_4_to_6_in_the_cell": {"r²SCAN+rVV10": -0.91, "RPBE": -0.36, "rev-vdW-DF2": -0.82, "HSE06": -0.63}}], "taking_off_an_atom": {"about": "The energy to take one atom of the surface into the gas, alone or with ligands from within 5 Å. PET-MAD-S ranked up to 12 unlike atoms that have enough within that reach, mostly with only their own and the nearest others, and DFT relaxed what the easiest of those left behind. That had no further search, so each value is an upper bound on its reaction's energy in this cell. A lone atom was taken from a modified site. Bonds and moves are net changes, since a like atom can drop into the hole. Only these products were tried.", "from_this_surface": [{"leaves_as": "SiBr₃(g)", "its_unpaired_electrons_in_r²SCAN+rVV10": 1, "energy_eV": {"r²SCAN+rVV10": 3.11, "RPBE": 2.03, "rev-vdW-DF2": 3.08, "HSE06": 2.62}, "methods_on_the_sign": "they agree", "bonds_cut": {"Si–Si": 1}, "its_ligands": "It had 3 of its 3 ligands already.", "atoms_tried": 5, "largest_move_of_the_rest_Å": 0.13}, {"leaves_as": "SiBr₂(g)", "its_unpaired_electrons_in_r²SCAN+rVV10": 0, "energy_eV": {"r²SCAN+rVV10": 2.05, "RPBE": 0.93, "rev-vdW-DF2": 1.72, "HSE06": 1.5}, "methods_on_the_sign": "they agree", "bonds_cut": {"Si–Si": 1, "Si–Br": 1}, "net_bonds_gained_by_the_rest": {"Si–Br": 1}, "its_ligands": "It had 2 of its 2 ligands already.", "atoms_tried": 10, "largest_move_of_the_rest_Å": 2.18}, {"leaves_as": "SiBr₄(g)", "its_unpaired_electrons_in_r²SCAN+rVV10": 0, "energy_eV": {"r²SCAN+rVV10": 3.14, "RPBE": 1.95, "rev-vdW-DF2": 3.18, "HSE06": 2.54}, "methods_on_the_sign": "they agree", "bonds_cut": {"Si–Si": 1, "Si–Br": 1}, "its_ligands": "It had 3 of its 4 ligands, and took 1 from other atoms.", "atoms_tried": 5, "largest_move_of_the_rest_Å": 0.74}], "from_the_starting_surface": [{"leaves_as": "Si(g)", "its_unpaired_electrons_in_r²SCAN+rVV10": 2, "energy_eV": {"r²SCAN+rVV10": 6.2, "RPBE": 5.56, "rev-vdW-DF2": 5.83, "HSE06": 6.2}, "methods_on_the_sign": "they agree", "bonds_cut": {"Si–Si": 3}, "atoms_tried": 4, "largest_move_of_the_rest_Å": 0.83}]}, "the_modified_layer": {"about": "All in r²SCAN+rVV10, as means over each group. For the surface's own atoms, two numbers are the values before and after the modification. Bonds are judged by distance. A back bond joins two of the starting surface's atoms, other than H and terminal groups, and counts as broken once it's 25% longer or another atom has gone into it. ICOHP (more negative for a stronger covalent bond, and not a bond energy) and the bond order ICOBI come from our DFT code's own, still provisional projection, and compare only between bonds of the same elements. Bader's charges are left out where their basins are in doubt. Löwdin's depend on the projection, and show only trends.", "added_atoms": [{"atoms": "6 Br, bonded to 1 Si", "height_over_those_Å": 1.34, "Bader_charge_e": -0.69, "Löwdin_charge_e": -0.17, "Br–Si": {"length_Å": 2.229, "ICOHP_eV": -6.34, "ICOBI": 0.92}}, {"atoms": "6 H, bonded to 1 Si", "height_over_those_Å": 1.14, "Bader_charge_e": -0.65, "Löwdin_charge_e": -0.04, "H–Si": {"length_Å": 1.486, "ICOHP_eV": -6.12, "ICOBI": 0.93}}], "lowest_and_highest_added_atom_over_the_starting_top_Å": [-0.5, 3.31], "mean_distance_to_the_nearest_like_added_atom_Å": {"H": 2.95, "Br": 3.84}, "the_surface's_atoms": [{"atoms": "2 Si, bonded to 1 Br of the added atoms", "rise_Å": -0.31, "Bader_charge_e": [0.32, 0.52], "change_of_Löwdin_charge_e": 0.42, "back_bonds_an_atom": {"before": 3.0, "kept": 3.0}, "kept_back_bonds": {"to": "Si", "length_Å": [2.369, 2.364], "ICOHP_eV": [-5.42, -5.38], "ICOBI": [0.983, 0.901]}}, {"atoms": "1 lifted Si, bonded to 3 Br of the added atoms", "rise_Å": 2.67, "Bader_charge_e": [-0.36, 1.72], "change_of_Löwdin_charge_e": 0.47, "back_bonds_an_atom": {"before": 3.0, "kept": 0.0, "broken": 3.0, "new": {"Si": 1.0}}}, {"atoms": "1 Si, bonded to 1 Br and 1 H of the added atoms", "rise_Å": -0.18, "Bader_charge_e": [0.32, 1.23], "change_of_Löwdin_charge_e": 0.53, "back_bonds_an_atom": {"before": 3.0, "kept": 2.0, "broken": 1.0}, "kept_back_bonds": {"to": "Si", "length_Å": [2.385, 2.345], "ICOHP_eV": [-5.22, -5.57], "ICOBI": [0.904, 0.918]}}, {"atoms": "5 Si, bonded to 1 H of the added atoms", "rise_Å": 0.27, "Bader_charge_e": [-0.2, 0.76], "change_of_Löwdin_charge_e": -0.01, "back_bonds_an_atom": {"before": 3.4, "kept": 3.0, "broken": 0.4}, "kept_back_bonds": {"to": "Si", "length_Å": [2.354, 2.363], "ICOHP_eV": [-5.51, -5.41], "ICOBI": [0.962, 0.923]}}], "broken_back_bonds_in_the_cell": 3}, "levels_eV": {"about": "The edges are the highest filled and lowest empty levels on the mesh, from the vacuum over the top face. The whole slab's are often states of its untreated back, so the upper half's take only levels with a third or more of their weight above about the starting slab's middle, and can jump by 1 eV or more as a level crosses that share. They are a thin slab's, which may be surface states, and aren't the bulk's ionisation energy or electron affinity.", "edges": {"r²SCAN+rVV10": {"before": {"whole_slab": [-5.34, -4.99], "upper_half": [-5.34, -4.99]}, "after": {"whole_slab": [-5.91, -4.36], "upper_half": [-5.91, -4.36]}}, "HSE06": {"before": {"whole_slab": [-5.5, -4.79], "upper_half": [-5.5, -4.79]}, "after": {"whole_slab": [-6.2, -4.22], "upper_half": [-6.2, -4.22]}}}, "rise_of_the_vacuum_level_over_the_held_atoms'_potential": {"r²SCAN+rVV10": 0.27, "RPBE": 0.3, "rev-vdW-DF2": 0.31, "HSE06": 0.33}}, "other_structures": {"others_that_r²SCAN+rVV10_relaxed_to_within_0.01_to_0.2_eV_a_cell": 5, "some_with_other_sites_or_bonds (which needn't be the next lowest)": [{"r²SCAN+rVV10_energy_above_this_one_eV_a_cell": 0.05, "added_atoms": "6 Br bonded to 1 Si; 6 H bonded to 1 Si. Broken bonds of the surface's own: 2."}]}, "structure": {"about": "Relaxed in r²SCAN+rVV10, in Cartesian Å, and without its 48 deepest atoms.", "cell": [[10.872, 0.0, 0.0], [0.0, 10.872, 0.0], [0.0, 0.0, 29.0]], "added": ["Br 7.15 7.70 14.53", "Br 3.62 7.31 13.84", "Br 5.24 10.46 13.34", "Br 0.03 8.06 13.00", "Br 10.68 2.80 12.97", "Br 4.45 3.73 12.69", "H 2.45 0.14 12.40", "H 8.34 10.73 12.36", "H 8.08 5.53 12.34", "H 6.51 1.76 11.69", "H 2.08 4.75 10.74", "H 3.40 6.04 10.72"], "others": ["Si 5.50 8.26 13.17", "Si 5.52 2.66 11.04", "Si 2.17 0.50 10.99", "Si 7.69 5.92 10.96", "Si 6.02 7.66 10.96", "Si 8.67 10.37 10.95", "Si 0.44 2.17 10.91", "Si 10.36 8.66 10.91", "Si 4.01 1.38 9.77", "Si 4.19 6.83 9.75", "Si 6.89 9.45 9.73", "Si 1.32 3.98 9.73", "Si 1.29 9.60 9.72", "Si 6.76 4.14 9.72", "Si 9.44 6.86 9.70", "Si 9.55 1.26 9.69", "Si 5.42 10.84 8.48", "Si 2.73 8.19 8.47", "Si 10.84 5.43 8.45", "Si 8.17 2.72 8.44", "Si 2.76 2.75 8.32", "Si 5.39 5.42 8.30", "Si 8.15 8.16 8.23", "Si 0.00 10.87 8.23"]}, "run_times": ["r²SCAN+rVV10 relaxation of the starting surface in our DFT code, with other functionals' single points (72 atoms): 426 s on 16 vCPUs (AMD EPYC).", "r²SCAN+rVV10 relaxations of a gas in our DFT code, with other functionals' single points, 5 runs (1 to 5 atoms): 101 to 470 s each on 8 vCPUs (AMD EPYC, Intel Xeon).", "r²SCAN+rVV10 relaxations with the treatment undone, in our DFT code (72 atoms): 180 s on 16 vCPUs (AMD EPYC 9755).", "r²SCAN+rVV10 relaxations of the surfaces that products leave behind, in our DFT code, with other functionals' single points, 2 runs (71 to 79 atoms): 1,084 to 3,215 s each on 16 vCPUs (AMD EPYC, AMD EPYC 9755).", "HSE06 single points in our DFT code, from r²SCAN+rVV10's states (71 atoms): 52 s on one H200.", "basin hopping on the learned potentials PET-MAD-XS and PET-MAD-S (1.6), 3 runs (84 atoms): 1,147 to 2,354 s each on 16 vCPUs (AMD EPYC, Intel Xeon).", "random changes to structures, with no calculation, 2 runs: 6 s each on 4 vCPUs (AMD EPYC).", "relaxations with a learned potential, and not DFT, 6 runs (84 atoms): 1 to 20 s each on one shared H100.", "r²SCAN+rVV10 relaxations of a coverage's candidates in our DFT code, with other functionals' single points, 2 runs (84 atoms): 551 to 2,309 s each on 16 vCPUs (AMD EPYC, AMD EPYC 9755).", "HSE06 single points in our DFT code, from r²SCAN+rVV10's states (84 atoms): 95 s on one H100.", "a look for atoms to remove, on the learned potential PET-MAD-S (1.6): 32 s on 16 vCPUs (AMD EPYC)."]}